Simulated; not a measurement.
{"formula": "NaMn2Al5O12", "space_group": "Pbam", "property": "magnetic ground state among collinear orders", "method": {"name": "r²SCAN+U (U = 1.7 eV on Mn)", "program": "dft", "known_error": "On oxides and halides with a U in our tests, it told rightly whether a magnet has a net moment or is an antiferromagnet in 158 of 184, missed measured ordered moments by 0.3 μB on average, and gave an order to 10 of 11 that really have none. Its competing phases and elements may have used any of our builds. Put on one zero, their energies agreed within 0.13 meV per atom in nine of ten, but about one magnetic run in fifty ended in another state."}, "notes": ["The moments are spins alone, and a site's is that within a sphere whose radius is about 0.4 of its atom's shortest bond.", "A label such as O2 counts that element's sites, in the structure's order.", "In our tests on oxides, the gap in r²SCAN with a U missed measured ones by 0.5 eV on average, and was about as often too wide as too narrow."], "caution": "Some of these results are doubtful; see the notes after them.", "structure": {"cell": {"a": 8.945, "b": 15.137, "c": 2.899}, "sites": [["Na", "2a", 0, 0, 0], ["Mn", "4g", 0.2245, 0.3522, 0], ["Al", "2d", 0, 0.5, 0.5], ["Al", "4g", 0.2012, 0.6434, 0], ["Al", "4h", 0.001, 0.8012, 0.5], ["O", "4g", 0.1014, 0.147, 0], ["O", "4g", 0.1008, 0.4458, 0], ["O", "4g", 0.1243, 0.7535, 0], ["O", "4h", 0.1256, 0.2965, 0.5], ["O", "4h", 0.1465, 0.5912, 0.5], ["O", "4h", 0.1488, 0.894, 0.5]], "relaxed_in": "r²SCAN+U (U = 1.7 eV on Mn)", "starting_structure": "a guess, made by putting other elements into another crystal's structure, and relaxing or resizing it with learned potentials"}, "values": {"magnetic_order": "antiferromagnetic", "kind_of_order_is_decided_in_this_method": true, "net_moment_μB_per_formula_unit": 0.0, "site_moments_μB": {"Mn": [2.52, -2.52], "O2": [0.05, -0.05]}, "list_of_orders": [{"order": "the ground state's order (spins opposed in none of the Mn–Mn pairs at 2.90 Å, none at 5.44 Å and all at 6.01 Å)", "energy_meV_per_magnetic_atom": -1.6}, {"order": "spins opposed in none of the Mn–Mn pairs at 2.90 Å, half at 5.44 Å and all at 6.01 Å", "energy_meV_per_magnetic_atom": -1.4}, {"order": "spins opposed in none of the Mn–Mn pairs at 2.90 Å, all at 5.44 Å and all at 6.01 Å", "energy_meV_per_magnetic_atom": -1.3}, {"order": "spins opposed in none of the Mn–Mn pairs at 2.90 Å, half at 5.44 Å and half at 6.01 Å", "energy_meV_per_magnetic_atom": -0.6}, {"order": "parallel spins", "energy_meV_per_magnetic_atom": 0}, {"order": "spins opposed in all of the Mn–Mn pairs at 2.90 Å, all at 5.44 Å and all at 6.01 Å", "energy_meV_per_magnetic_atom": 7.1}]}, "ground_state": {"method": "r²SCAN+U", "program": "dft", "energy_above_hull_meV_per_atom": 0}, "notes_on_the_results": {"notes": ["By their coarse meshes of k-points, the list's energies can be several meV off.", "Spins are parallel out to 5.80 Å, and opposed in all of the Mn–Mn pairs at 6.01 Å and in none at 6.16 Å. The spins form (010) layers 3.1 to 4.5 Å apart, two up and two down.", "This is the lowest state found from 14 collinear starts. The list's distances and energies, per Mn, are from rougher runs with fewer k-points, on the structure relaxed from parallel spins. With the full k-points, and relaxed only where that promised a gain, this state lies 1.6 meV per Mn below parallel spins. Relaxing this order promised next to no gain, so its structure is the one to which the parallel start relaxed. The list leaves out further states, from +0.2 up."]}}